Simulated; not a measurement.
{"series": "A free film of a compound in the phase monoclinic (P2₁/c) with (111) faces, 2 layers of cations thick, with its lattice free, bare", "what_changes": "the compound", "about": "These values are gathered from the members' own records, and the series may have further members that aren't given here. A pair of members is compared in the methods that have both. The methods disagree on it if two put it in opposite orders, each by more than any stated margin, and it's otherwise too close to tell if one is within that margin. Signs are counted likewise. A percentage is null where the mean size is within the margin. Agreement between methods doesn't show that they're right.", "quantities": [{"quantity": "the film's energy over the compound's usual crystal, in meV per cation", "methods_and_checks": ["Single points, in VASP unless another code is named, on r²SCAN+rVV10 structures that the learned potential PET-MAD searched, at 0 K with static nuclei. One-shot HSE06 is HSE06's energy and levels on r²SCAN+rVV10's orbitals, without self-consistency. r²SCAN+rVV10's bare surface energies, as means over Wulff shapes, against 17 measured on oxides, nearly all by calorimetry on powders: 28% off on average (our mark is 25%), and 7 are too large in size; the changes between them are 79% off (mark 50%), and 37 of 49 go the right way. This missed our marks. The measurements disagree too: monoclinic ZrO2 has 3.45 J/m² by its heat of solution (Radha et al., 2009), and 1.93 by that of adsorbing water (Drazin and Castro, 2015). r²SCAN+rVV10's shifts of the outer atoms, against 18 from diffraction on TiO2, Al2O3, MgO and ZnO: 64% off on average (our mark is 40%), and 12 are too large in size; 16 of 18 have the right sign. This missed our marks. A search with twice the effort, from another seed, found a lower form, by over 0.02 J/m², in 0 of 40 bare films that keep their phase. The largest gain was 0.00 J/m², or 0% of their mean surface energy. The records give the forms so found, but a film with no such start may have missed as much."], "members": [{"member": "HfO2", "note": "It has left its phase, as it was cut.", "r²SCAN+rVV10": 877.7, "r²SCAN": 761.1, "PBEsol": 696.2, "LDA": 779.8, "one-shot HSE06": 682.8, "HSE06": 682.0}, {"member": "ZrO2", "note": "It has left its phase, as it was cut.", "r²SCAN+rVV10": 804.7, "r²SCAN": 695.1, "PBEsol": 633.0, "LDA": 708.1, "one-shot HSE06": 625.3, "HSE06": 623.2}, {"member": "Hf0.5Zr0.5O2", "note": "It has left its phase, as it was cut.", "r²SCAN+rVV10": 840.5, "r²SCAN": 727.4, "PBEsol": 664.3, "LDA": 743.6, "one-shot HSE06": 654.3, "HSE06": 652.8}], "agreement": {"margin": 8.0, "all methods": {"on_each_member's_sign": {"agree": 3, "disagree": 0}, "on_each_pair's_order": {"agree": 3, "disagree": 0}}, "r²SCAN against r²SCAN+rVV10": {"on_each_member's_sign": {"agree": 3, "disagree": 0}, "on_each_pair's_order": {"agree": 3, "disagree": 0}, "mean_difference": -113.0, "mean_absolute_difference_as_percent_of_the_mean_size": 13.4, "mean_absolute_difference_in_changes_between_members_as_percent_of_their_mean_size": 9.6}, "PBEsol against r²SCAN+rVV10": {"on_each_member's_sign": {"agree": 3, "disagree": 0}, "on_each_pair's_order": {"agree": 3, "disagree": 0}, "mean_difference": -176.0, "mean_absolute_difference_as_percent_of_the_mean_size": 21.0, "mean_absolute_difference_in_changes_between_members_as_percent_of_their_mean_size": 13.4}, "LDA against r²SCAN+rVV10": {"on_each_member's_sign": {"agree": 3, "disagree": 0}, "on_each_pair's_order": {"agree": 3, "disagree": 0}, "mean_difference": -97.1, "mean_absolute_difference_as_percent_of_the_mean_size": 11.6, "mean_absolute_difference_in_changes_between_members_as_percent_of_their_mean_size": 1.8}, "one-shot HSE06 against r²SCAN+rVV10": {"on_each_member's_sign": {"agree": 3, "disagree": 0}, "on_each_pair's_order": {"agree": 3, "disagree": 0}, "mean_difference": -187.0, "mean_absolute_difference_as_percent_of_the_mean_size": 22.2, "mean_absolute_difference_in_changes_between_members_as_percent_of_their_mean_size": 21.2}, "HSE06 against r²SCAN+rVV10": {"on_each_member's_sign": {"agree": 3, "disagree": 0}, "on_each_pair's_order": {"agree": 3, "disagree": 0}, "mean_difference": -188.0, "mean_absolute_difference_as_percent_of_the_mean_size": 22.4, "mean_absolute_difference_in_changes_between_members_as_percent_of_their_mean_size": 19.5}}}, {"quantity": "the film's gap, in eV", "methods_and_checks": ["Single points, in VASP unless another code is named, on r²SCAN+rVV10 structures that the learned potential PET-MAD searched, at 0 K with static nuclei. One-shot HSE06 is HSE06's energy and levels on r²SCAN+rVV10's orbitals, without self-consistency. The crystals' ionisation energies in HSE06, one-shot or self-consistent, against 9 from photoemission on oxides and GaN: 7% off on average (our mark is 10%), and 3 are too large in size; the changes between them are 71% off (mark 50%), and 24 of 27 go the right way. This missed our marks. A search with twice the effort, from another seed, found a lower form, by over 0.02 J/m², in 0 of 40 bare films that keep their phase. The largest gain was 0.00 J/m², or 0% of their mean surface energy. The records give the forms so found, but a film with no such start may have missed as much. One-shot gaps are wider than self-consistent ones by 10% in TiO2, 32% in CeO2, and within 5% of them in our other compounds that had both."], "members": [{"member": "HfO2", "note": "It has left its phase, as it was cut.", "r²SCAN+rVV10": 5.21, "one-shot HSE06": 6.47, "HSE06": 6.37}, {"member": "ZrO2", "note": "It has left its phase, as it was cut.", "r²SCAN+rVV10": 4.58, "one-shot HSE06": 5.8, "HSE06": 5.7}, {"member": "Hf0.5Zr0.5O2", "note": "It has left its phase, as it was cut.", "r²SCAN+rVV10": 4.69, "one-shot HSE06": 5.9, "HSE06": 5.81}], "agreement": {"margin": 0.05, "all methods": {"on_each_member's_sign": {"agree": 3, "disagree": 0}, "on_each_pair's_order": {"agree": 3, "disagree": 0}}, "one-shot HSE06 against r²SCAN+rVV10": {"on_each_member's_sign": {"agree": 3, "disagree": 0}, "on_each_pair's_order": {"agree": 3, "disagree": 0}, "mean_difference": 1.23, "mean_absolute_difference_as_percent_of_the_mean_size": 25.5, "mean_absolute_difference_in_changes_between_members_as_percent_of_their_mean_size": 7.9}, "HSE06 against r²SCAN+rVV10": {"on_each_member's_sign": {"agree": 3, "disagree": 0}, "on_each_pair's_order": {"agree": 3, "disagree": 0}, "mean_difference": 1.13, "mean_absolute_difference_as_percent_of_the_mean_size": 23.5, "mean_absolute_difference_in_changes_between_members_as_percent_of_their_mean_size": 6.3}}}, {"quantity": "the mean strain of the free lattice, in per cent", "methods_and_checks": ["Single points, in VASP unless another code is named, on r²SCAN+rVV10 structures that the learned potential PET-MAD searched, at 0 K with static nuclei. One-shot HSE06 is HSE06's energy and levels on r²SCAN+rVV10's orbitals, without self-consistency. It hasn't been checked against measurements. A search with twice the effort, from another seed, found a lower form, by over 0.02 J/m², in 0 of 40 bare films that keep their phase. The largest gain was 0.00 J/m², or 0% of their mean surface energy. The records give the forms so found, but a film with no such start may have missed as much."], "members": [{"member": "HfO2", "note": "It has left its phase, as it was cut.", "r²SCAN+rVV10": -9.69}, {"member": "ZrO2", "note": "It has left its phase, as it was cut.", "r²SCAN+rVV10": -9.55}, {"member": "Hf0.5Zr0.5O2", "note": "It has left its phase, as it was cut.", "r²SCAN+rVV10": -9.6}]}]}